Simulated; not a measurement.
{"formula": "Ti2NbV2B6", "space_group": "Cmmm", "property": "optical response and colour of a metal", "method": {"name": "r²SCAN", "program": "dft", "known_error": "In our tests on 21 metals, its reflectance near 633 nm missed the measured one by 4 percentage points in the median, but by 19 to 28 in copper, TiN and AuAl₂, and in an earlier test by 38 in VN."}, "notes": ["The spectrum is that of independent particles, without local fields or spin–orbit coupling. The free electrons' damping isn't calculated, but taken as 0.1 eV. The transitions between bands are smeared by 0.1 eV, and their lifetimes, which would smooth peaks and dips, are left out.", "A reflectance is a flat surface's at normal incidence, and the colour is that of its mirror reflection in daylight. They and ε are means over polarisations. The film is free-standing and has that mean ε, and the sunlight is AM1.5G. The sphere is far smaller than the wavelength, and a value for a range is a mean over photon energy.", "The lowest plasmon is taken as the first energy at which ε₁ rises through zero with an ε₂ under 2, or under 5 if that zero is sharp. The strongest peak of energy loss can lie far higher. Over 8 eV ε₁ often grazes zero, so the plasmon can be many eV wide, and another zero could have counted. Its energy hasn't been tested against measurement."], "values": {"unscreened_plasma_energy_of_free_electrons_eV": 3.32, "least_unscreened_plasma_energy_over_polarisations_eV": 2.84, "polarisation_of_plasmon_and_onset": "along a", "lowest_plasmon_eV": 22.67, "interband_onset_eV": null, "reflectance_percent": {"450 nm": 47, "550 nm": 52, "633 nm": 53, "650 nm": 53}, "permittivity_at_633_nm": {"ε1": 3.9, "ε2": 22}, "interband_ε2": {"0.5 eV": 62, "0.75 eV": 46, "1 eV": 37, "1.25 eV": 30, "1.5 eV": 25, "2 eV": 21, "3 eV": 18, "5 eV": 10}, "colour_CIELAB": {"L*": 77, "a*": 0, "b*": 4, "C*": 4}, "sunlight_absorbed_by_an_opaque_piece_percent": 44, "daylight_through_a_10_nm_film_percent": 22, "width_of_hyperbolic_range_eV": 0.0, "absorption_of_a_small_sphere_in_water_um2_per_um3": {"400 to 700 nm": 12, "700 to 1350 nm": 4.8}, "mean_interband_ε2_from_800_to_2500_nm": 39}, "structure": {"cell": {"a": 3.032, "b": 21.834, "c": 3.186}, "sites": [["Ti", "4i", 0, 0.3812, 0], ["Nb", "2a", 0, 0, 0], ["V", "4j", 0, 0.1971, 0.5], ["B", "4i", 0, 0.2724, 0], ["B", "4j", 0, 0.0856, 0.5], ["B", "4j", 0, 0.4577, 0.5]], "relaxed_in": "r²SCAN", "starting_structure": "a calculated one from the Open Quantum Materials Database"}, "ground_state": {"method": "r²SCAN", "program": "dft", "energy_above_hull_meV_per_atom": 50, "magnetic_order": "none"}, "notes_on_the_results": {"notes": ["The free electrons' plasma energy is 3.32 eV (3.9 along a, 2.8 along b and 3.1 along c). The plasmon is given for light polarised along a, where the crystal conducts best. That polarisation's ε₁ first rises through zero at 1.27 eV, but with an ε₂ of 23 that is too damped to count as a plasmon. The lowest zero that is sharp, or has little loss, is the plasmon at 22.67 eV.", "For light polarised along a, the ε₂ of the transitions between bands is already over 1 at 0.3 eV, the lowest energy that is looked at, so no onset is given. A clear window, in which it stays under 1 just above the plasmon, is looked for only where the plasmon lies under 5 eV.", "At 633 nm, depending on the polarisation, it reflects 54% along a, 53% along b and 52% along c, a contrast of 2 points.", "The absorption of a small sphere of it in water has no strong, clear peak between 0.5 and 5 eV, but rises to 49 μm² per μm³ by 5 eV. The sphere's plasmon needs ε₁ near −3.5 and a small ε₂.", "From 3.46 eV to 5.97 eV, ε₁ is negative for one polarisation and positive for another, and that is the widest of several such stretches. But to count as hyperbolic it has to be larger in size than ε₂ in both, and no such range is 0.05 eV wide. Within that stretch it comes nearest at 3.72 eV, where ε is −1.1 + 15i along a, 2.3 + 13i along b and −2.8 + 16i along c."]}, "run_times": {"this_property": ["r²SCAN single point with independent-particle optics (11 atoms, 630 k-points, 315-point k-mesh for the optics, 104 bands, k·p interpolation between the k-points): 58 s on 4 vCPUs (AMD EPYC)."]}}